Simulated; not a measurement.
{"formula": "C5H9NO2PbS", "space_group": "P2_1", "property": "refractive index and optical absorption", "method": {"name": "r²SCAN with spin–orbit coupling, by independent particles, with the shift that would give HSE06's gap without the coupling, and without excitons, local fields or phonons", "program": "dft", "known_error": "In our tests it missed 15 measured gaps of compounds of Tl, Pb or Bi by 0.4 eV on average, mostly too low, and eight refractive indices were 4% too high."}, "notes": ["Each transition is smeared by 0.1 eV, which limits how well an onset is placed.", "Local fields would lower the index and the absorption most for light polarised perpendicular to its layers. In our tests on four layered semiconductors, that index less the one within the layers was 0.2 to 0.6 too high, so a large birefringence may be half the real one, and a small one many times too small or of the wrong sign.", "The remaining notes are on the crystal's structure and ground state.", "The gap in r²SCAN+rVV10 is typically 20 to 30% too narrow, by our tests.", "With spin–orbit coupling a gap in r²SCAN+rVV10 is usually too narrow, so it needn't be nearer the real one than the gap without."], "values": {"refractive_index_at_long_wavelengths": 1.95, "electronic_permittivity": 3.81, "refractive_index_at_589_nm": 2.02, "refractive_index_at_589_nm_by_polarisation": {"nearly perpendicular to the bc plane": 1.92, "at 8° from c": 2.05, "along b": 2.09}, "birefringence_at_long_wavelengths": 0.121, "birefringence_at_589_nm": 0.169, "abbe_number": 17, "onset_of_direct_absorption_at_1_per_μm_eV": 3.77, "onset_above_band_gap_eV": 0.0, "onset_of_direct_absorption_at_10_per_μm_eV": 3.83, "direct_absorption_at_589_nm_per_μm": 0, "efficiency_of_an_ideal_solar_cell_0.5_μm_thick_by_direct_absorption_percent": 0.3}, "structure": {"cell": {"a": 6.211, "b": 6.139, "c": 10.131, "beta": 108.01}, "sites": [["N", "2a", 0.046, 0.0026, 0.3268], ["H", "2a", 0.0476, 0.6464, 0.8743], ["H", "2a", 0.0471, 0.8471, 0.2899], ["H", "2a", 0.1099, 0.5268, 0.6606], ["H", "2a", 0.2004, 0.9136, 0.0378], ["H", "2a", 0.2258, 0.3012, 0.0078], ["H", "2a", 0.29, 0.7871, 0.2032], ["H", "2a", 0.3455, 0.4803, 0.1486], ["H", "2a", 0.4929, 0.8949, 0.1314], ["H", "2a", 0.4802, 0.7919, 0.9027], ["Pb", "2a", 0.2942, 0.1108, 0.5583], ["C", "2a", 0.0375, 0.3929, 0.2815], ["C", "2a", 0.078, 0.1666, 0.2287], ["C", "2a", 0.3128, 0.1418, 0.2067], ["C", "2a", 0.3245, 0.9198, 0.1414], ["C", "2a", 0.3531, 0.3163, 0.11], ["O", "2a", 0.0199, 0.0462, 0.8015], ["O", "2a", 0.0624, 0.4081, 0.4116], ["S", "2a", 0.4578, 0.6497, 0.6245]], "relaxed_in": "r²SCAN+rVV10", "starting_structure": "a measured one from the Crystallography Open Database"}, "ground_state": {"method": "r²SCAN+rVV10", "program": "dft", "energy_above_hull_meV_per_atom": 123, "magnetic_order": "none"}, "notes_on_the_results": {"notes": ["Every transition is moved up by 0.60 eV, which without the coupling would make the least direct gap 4.39 eV, as in HSE06. The coupling narrows r²SCAN's least direct gap by 0.62 eV, to 3.18 eV, which the shift makes 3.77 eV. It narrows r²SCAN's band gap by 0.37 eV, and the same change turns the 4.14 eV in HSE06 into 3.77 eV.", "Some polarisation reaches 1 per μm at 3.77 eV, and at 3.91 eV all of them do, a spread of 0.14 eV. The first polarisation lies along b and the last nearly perpendicular to the ab plane, 90° apart.", "Up to 11 eV, the mean ε₂, smoothed, has peaks of 2.7 at 4.0 eV, 3.4 at 5.0 eV, 3.7 at 6.8 eV and 3.1 at 9.3 eV.", "Without the coupling, by the same functional and shift, absorption would reach 1 per μm at 4.39 eV, which is 0.25 eV above its band gap of 4.14 eV; the spread between polarisations would be 0.25 eV; the index at 589 nm would be 1.99; the Abbe number would be 21.9; a film's efficiency would be 0.0%."]}, "run_times": {"this_property": ["r²SCAN single point (38 atoms, 24 k-points): 20 s on 4 vCPUs (AMD EPYC).", "r²SCAN single point (38 atoms, 96 k-points): 16 s on 16 vCPUs (AMD EPYC).", "r²SCAN single point with band energies, 6 runs (38 atoms, 24 k-points): from 12 s (bands at 20 k-points) to 20 s (bands at 78 k-points) on 16 vCPUs (AMD EPYC), summing to 95 s.", "HSE06 single point with band energies (38 atoms, 12 k-points, bands at 10 k-points): 57 s on 16 vCPUs (AMD EPYC).", "r²SCAN+SOC single point with band energies (38 atoms, 24 k-points, with a search for the band edges over many further k-points): 35 s on 16 vCPUs (AMD EPYC).", "r²SCAN+SOC single point with independent-particle optics (38 atoms, 90 k-points, 720-point k-mesh for the optics, 182 empty bands): 32 min on 32 vCPUs (AMD EPYC).", "r²SCAN single point with independent-particle optics, 2 runs (38 atoms, 91 empty bands): 4.9 min (60 k-points) and 8.4 min (90 k-points, 720-point k-mesh for the optics) on 16 vCPUs (AMD EPYC).", "Together these used 21 vCPU-hours."]}}